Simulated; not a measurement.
{"conductor": "Rh (fcc)", "boundary": "Σ27 (552)[1-10] symmetric tilt boundary", "disorientation_deg": 31.6, "series": ["The resistance of grain boundaries in Rh (fcc): symmetric tilt about [1-10]", "The resistance of the Σ27 (552)[1-10] symmetric tilt boundary in cubic conductors"], "method": "Landauer transmission at zero bias between two semi-infinite perfect crystals, from plane-wave PAW DFT in our DFT code, in r²SCAN, PBEsol and LAK (the meta-GGA of Lebeda, Aschebrock and Kümmel), all on one structure. The junction's potential comes from a slab of 202 atoms, with about 15 Å or more of each crystal, k-points that span 38 Å or more, a Gaussian smearing of 0.1 eV and no search for lower electronic states. Each crystal's potential comes from a bulk run of its own. The plane waves fade out smoothly around 450 eV in r²SCAN, 360 eV in PBEsol and 570 eV in LAK. The conductance per area, G, is averaged over the electrons' energies at 300 K, with the atoms at rest, and is summed over 192 inequivalent k-points in r²SCAN, which the program refined. With G₁ and G₂ the perfect crystals' ballistic conductances, the specific resistance is 1/G − (1/G₁ + 1/G₂)/2, a formula that takes the arriving electrons' directions to be randomised. 1 fΩ m² is 10⁻¹⁵ Ω m². In r²SCAN, PBEsol and LAK we left out the program's second self-consistent run, at 300 K and on refined k-points.", "structure_found_by": "The clean boundary is flat, ordered and at 0 K. 1,453 trials on interatomic potentials, ranked by the learned potential PET-MAD, proposed its forms. r²SCAN relaxed the best in a periodic bicrystal, whose boundaries are about 16 Å apart, and this is the lowest that ended soundly, or the simplest that ties with it. It was then set between two perfect crystals at r²SCAN's lattice, which were held at the offset of that bicrystal's grains, and r²SCAN relaxed the 23 Å between them again, in a slab with about 7 Å or more of each.", "tests": "On 15 ordered grain boundaries in 11 conductors, 25 Å of each crystal in the slab changed the resistance by at most 0.5%. Relaxing a region about 10 Å thicker around each of those boundaries changed its resistance by at most 2%. As a second code, SIESTA with TBtrans repeated 200 of our smaller ordered boundaries in PBEsol, on the same structures and by the same formula. Of those, 95 had a guest, and 183 were drawn at random. It gave no result on 2 more. Our DFT code's whole resistance differed from SIESTA's by a median 1.3%, and by at most 20%.", "lab_check": "This method missed its lab check. As a share of what measured polycrystals show for each boundary crossed, which is itself uncertain by up to twofold, the median resistance of clean coincidence boundaries was about 90% in Al, 20% in Cu and 20% in Ni. Against less certain measurements it was about 50% in Au and 80% in Mo. Aluminium's coherent twin resisted 9 times as much as in its one measurement, in each of two programs. Earlier studies by this method missed too, as real boundaries in bulk metals resisted more than the calculated ones.", "results": {"r²SCAN": {"specific_resistance_fOhm_m2": 0.437, "conductance_per_fOhm_m2": 1.14, "perfect_crystal's_ballistic_conductance_per_fOhm_m2": 2.27, "percent_of_channels_reflected": 49.8, "program's_estimate_of_the_k_sum's_error_in_the_conductance_percent": 0.9}, "PBEsol": {"specific_resistance_fOhm_m2": 0.44, "conductance_per_fOhm_m2": 1.134, "perfect_crystal's_ballistic_conductance_per_fOhm_m2": 2.26, "percent_of_channels_reflected": 49.9, "program's_estimate_of_the_k_sum's_error_in_the_conductance_percent": 0.9}, "LAK": {"specific_resistance_fOhm_m2": 0.427, "conductance_per_fOhm_m2": 1.159, "perfect_crystal's_ballistic_conductance_per_fOhm_m2": 2.29, "percent_of_channels_reflected": 49.5, "program's_estimate_of_the_k_sum's_error_in_the_conductance_percent": 0.9}}, "range_across_methods_as_percent_of_their_mean": 2.9, "resistivity_that_one_such_boundary_across_a_line_every_10_nm_would_add_uOhm_cm": {"r²SCAN": 4.37, "PBEsol": 4.4, "LAK": 4.27}, "copper_calculated_likewise": {"boundary": "Σ27 (552)[1-10] symmetric tilt boundary", "specific_resistance_fOhm_m2": {"r²SCAN": 0.241, "PBEsol": 0.238, "LAK": 0.248}, "this_boundary's_over_that": {"r²SCAN": 1.8, "PBEsol": 1.8, "LAK": 1.7}}, "the_boundary": {"about": "In r²SCAN, for the clean boundary in the periodic bicrystal. A bond joins atoms within 3.24 Å. An atom is disturbed if its neighbours lie, as a root mean square, over a tenth of the shortest bond from their places in either grain.", "lattice_constants_A": [3.801, 3.801, 3.801], "energy_J_m2": 1.349, "excess_volume_A3_per_A2": 0.28, "repeat's_area_A2": 53.1, "the_boundary's_plane_is": "a glide plane", "disturbed_atoms_per_nm2": 37.7, "net_bonds_missing_per_nm2": 26.4, "shortest_distances_A": {"bicrystal": {"Rh–Rh": 2.44}, "bulk": {"Rh–Rh": 2.69}}}, "its_electrons": {"method": "r²SCAN", "percent_reflected_at_0.15_eV_below_the_Fermi_level_at_it_and_0.15_eV_above": [50, 50, 49], "least_and_most_Bader_charge_e": {"between_the_crystals": {"Rh": [-0.03, 0.03]}, "in_the_lower_crystal": {"Rh": 0.0}}}, "structure": {"repeat_in_the_plane_A": [[2.6874, 0.0, 0.0], [0.0, 19.7486, 0.0]], "lower_crystal": {"fills_the_heights_below_A": 5.054, "vectors_A": [[-2.6874, 0.0, 0.0], [0.0, -19.7486, 0.0], [1.3437, -5.8514, 0.2586]], "atoms_A": [["Rh", 0.672, 17.737, 8.028]]}, "atoms_between_A": [["Rh", 2.016, 3.11, 5.184], ["Rh", 0.672, 17.005, 5.436], ["Rh", 2.016, 11.148, 5.693], ["Rh", 0.672, 5.302, 5.97], ["Rh", 2.016, 19.209, 6.22], ["Rh", 0.672, 13.348, 6.477], ["Rh", 2.016, 7.491, 6.744], ["Rh", 0.672, 1.651, 6.991], ["Rh", 2.016, 15.545, 7.249], ["Rh", 0.672, 9.69, 7.511], ["Rh", 2.016, 3.847, 7.783], ["Rh", 0.672, 17.746, 8.009], ["Rh", 2.016, 11.881, 8.273], ["Rh", 0.672, 6.044, 8.568], ["Rh", 2.016, 0.197, 8.806], ["Rh", 0.672, 14.076, 9.053], ["Rh", 2.016, 8.238, 9.335], ["Rh", 0.672, 2.382, 9.584], ["Rh", 2.016, 16.29, 9.825], ["Rh", 0.672, 10.428, 10.104], ["Rh", 2.016, 4.571, 10.376], ["Rh", 0.672, 18.485, 10.602], ["Rh", 2.016, 12.605, 10.868], ["Rh", 0.672, 6.764, 11.159], ["Rh", 2.016, 0.906, 11.394], ["Rh", 0.672, 14.812, 11.605], ["Rh", 2.016, 8.972, 11.925], ["Rh", 0.672, 3.097, 12.173], ["Rh", 2.016, 17.02, 12.382], ["Rh", 0.672, 11.148, 12.695], ["Rh", 2.016, 5.327, 12.986], ["Rh", 0.672, 19.174, 13.231], ["Rh", 2.016, 13.35, 13.407], ["Rh", 0.672, 7.558, 13.709], ["Rh", 2.016, 1.601, 13.998], ["Rh", 0.672, 15.592, 14.146], ["Rh", 2.016, 9.677, 14.56], ["Rh", 0.672, 3.758, 14.67], ["Rh", 2.016, 17.702, 15.086], ["Rh", 0.672, 11.948, 15.262], ["Rh", 0.672, 0.112, 15.774], ["Rh", 0.672, 6.328, 15.819], ["Rh", 2.016, 14.126, 15.871], ["Rh", 2.016, 4.251, 16.758], ["Rh", 0.672, 16.202, 16.809], ["Rh", 0.672, 9.986, 16.854], ["Rh", 0.672, 2.074, 17.366], ["Rh", 2.016, 7.827, 17.542], ["Rh", 0.672, 13.632, 17.959], ["Rh", 2.016, 19.552, 18.069], ["Rh", 0.672, 5.718, 18.482], ["Rh", 2.016, 11.475, 18.63], ["Rh", 0.672, 17.432, 18.92], ["Rh", 2.016, 3.476, 19.221], ["Rh", 0.672, 9.299, 19.397], ["Rh", 2.016, 15.201, 19.643], ["Rh", 0.672, 1.273, 19.933], ["Rh", 2.016, 7.146, 20.247], ["Rh", 0.672, 12.971, 20.455], ["Rh", 2.016, 18.846, 20.704], ["Rh", 0.672, 4.938, 21.023], ["Rh", 2.016, 10.781, 21.235], ["Rh", 0.672, 16.638, 21.469], ["Rh", 2.016, 2.731, 21.761], ["Rh", 0.672, 8.611, 22.026], ["Rh", 2.016, 14.446, 22.253], ["Rh", 0.672, 0.554, 22.525], ["Rh", 2.016, 6.415, 22.804], ["Rh", 0.672, 12.257, 23.045], ["Rh", 2.016, 18.112, 23.293], ["Rh", 0.672, 4.201, 23.576], ["Rh", 2.016, 10.071, 23.822], ["Rh", 0.672, 15.919, 24.06], ["Rh", 2.016, 2.007, 24.355], ["Rh", 0.672, 7.872, 24.619], ["Rh", 2.016, 13.721, 24.846], ["Rh", 0.672, 19.564, 25.118], ["Rh", 2.016, 5.671, 25.38], ["Rh", 0.672, 11.526, 25.638], ["Rh", 2.016, 17.366, 25.884], ["Rh", 0.672, 3.473, 26.152], ["Rh", 2.016, 9.334, 26.408], ["Rh", 0.672, 15.176, 26.658], ["Rh", 2.016, 1.274, 26.935], ["Rh", 0.672, 7.13, 27.193], ["Rh", 2.016, 12.984, 27.444]], "upper_crystal": {"fills_the_heights_above_A": 27.575, "vectors_A": [[2.6874, 0.0, 0.0], [0.0, 19.7486, 0.0], [-1.3437, 5.8514, 0.2586]], "atoms_A": [["Rh", 2.016, 2.011, 24.342]]}}, "run_times": ["r²SCAN relaxation between two leads, in our DFT code (140 atoms): 18 s on one H100.", "r²SCAN transmission in our DFT code (202 atoms): 124 s on one H100.", "PBEsol transmission in our DFT code (202 atoms): 107 s on one H100.", "LAK transmission in our DFT code (202 atoms): 120 s on one H100."]}